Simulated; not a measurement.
{"material": "VPt₃ on GaN(000-1)", "family": "contacts to nitride semiconductors", "design": {"semiconductor": "GaN", "face": "(000-1)", "contact": "VPt3"}, "name": "VPt₃ on GaN(000-1)", "semiconductor": "GaN", "semiconductor_face": "(000-1)", "contact": "VPt3", "contact_structure": "relaxed from COD 2311011", "contact_space_group": "I4/mmm", "spin": "none, so any magnetic order is left out", "terminating_element": null, "segregated_element": null, "method": "Periodic cells of alternating semiconductor and contact, each with two interfaces and its own orientation of the contact, which takes the strain. The learned potential PET-MAD chose each cell's endings and arrangement. Our DFT code then relaxed all but the semiconductor's middle in r²SCAN (PAW, 480 eV). A barrier joins r²SCAN's Fermi level to the bulk's HSE06 band edges through the electrostatic potential in that middle, with spin–orbit coupling in the valence edge. It is the named face's, and the interface energy is the mean of that face's and the opposite one's. The interface energy is against the bulk semiconductor and the strained contact, whose strain energy is the learned potential's, at the chemical potentials given, which are in the middle of any range that is left free, and against the pure element for any added atoms. That with no reservoir has each cell at the potentials that favour it least, of those that the two crystals allow. A relaxation has settled once its forces are under 0.12 eV/Å and the next step promises under 0.03 eV, or once they are under 0.35 eV/Å and two steps have gained under 0.03 eV.", "check_against_measurements": {"summary": "This method failed its comparison with measurements on such contacts. Against published electron barriers of 13 contacts on GaN and AlN, it was 1.16 eV off (root mean square), though studies of n-type and p-type layers differ by more than that among themselves. Within one study, the difference between two contacts was 1.00 eV off, which is worse than the 0.42 eV of predicting none. AlGaN₂, BN, most compounds and interface energies are unchecked. That comparison came before the search was made to favour stoichiometric faces, and a rerun of most of its cases was still worse than predicting none. The calculated gaps of GaN and AlN are 3.15 and 5.61 eV, against a measured 3.43 (Liu et al., MRS Proceedings) and 6.02 (Physical Review B 82, 075208, 2010). So these values are this method's, and aren't known to be a real contact's.", "properties": {}}, "notes": ["on this polar face the barrier is rough, as the potential's slope in the semiconductor's middle is followed in a straight line to the face", "every interface is clean and at 0 K; the search lets the outer 3 to 4 Å of each crystal mix, which for a reactive metal can take up most or all of the contact, as that may be only 11 Å thick", "the search is short and can miss the lowest arrangement, and the barriers have no image lowering or band bending", "the k-mesh is shifted to leave out the zone's centre, so states at a band's very edge aren't sampled; a negative barrier means that the Fermi level lies in the band, and its size is rough", "VASP supplied the band edges' small steps from the k-mesh to the true extrema, and the spin–orbit shift", "in choosing the cells, any more or less N than a stoichiometric face has was priced at whichever end of the semiconductor's range of chemical potentials favours it least", "the search could add or remove outer atoms, so the element that meets the contact needn't be the one that usually ends this face"], "electron_barrier_eV": 1.88, "hole_barrier_eV": 1.27, "hse06_band_gap_eV": 3.15, "interface_energy_J_per_m2": 1.39, "interface_energy_with_no_reservoir_J_per_m2": 1.82, "values_are": "means over the cells", "cells_without_a_result": 0, "barrier_standard_error_eV": 0.64, "barrier_standard_error_is": "from these cells' scatter", "chemical_potentials_against_the_elements_eV": {"Ga": -0.65, "N": -0.65, "V": -0.98, "Pt": -0.33}, "cells": [{"contact_face": "(112)", "contact_strains_percent": [1.0, 0.2], "area_angstrom2": 52.8, "formula": "Ga53N54Pt35V12", "electron_barrier_eV": 1.24, "hole_barrier_eV": 1.92, "interface_energy_J_per_m2": 1.5, "rough_electron_barrier_at_the_opposite_face_eV": 0.88, "k_mesh": [6, 4, 1], "largest_force_eV_per_angstrom": 0.094, "relaxation_settled": true, "thickest_mixed_layer_angstrom": 0.2, "contact_atoms": 47, "contact_atoms_over_3.6_angstrom_from_the_semiconductors": 32, "structure_from_the_learned_potential": {"lattice_angstrom": [[4.783, 2.761, 0.0], [-4.783, 8.284, 0.0], [1.184, 0.008, 36.927]], "species": ["Pt", "V", "V", "Pt", "Pt", "Pt", "Pt", "Pt", "V", "Pt", "Pt", "Pt", "Pt", "Pt", "Pt", "Pt", "Ga", "Ga", "Ga", "Ga", "V", "Ga", "N", "N", "N", "N", "N", "N", "Ga", "Ga", "Ga", "Ga", "Ga", "Ga", "N", "N", "N", "N", "N", "N", "Ga", "Ga", "Ga", "Ga", "Ga", "Ga", "N", "N", "N", "N", "N", "N", "Ga", "Ga", "Ga", "Ga", "Ga", "Ga", "N", "N", "N", "N", "N", "N", "Ga", "Ga", "Ga", "Ga", "Ga", "Ga", "N", "N", "N", "N", "N", "N", "Ga", "Ga", "Ga", "Ga", "Ga", "Ga", "N", "N", "N", "N", "N", "N", "Ga", "Ga", "Ga", "Ga", "Ga", "Ga", "N", "N", "N", "N", "N", "N", "Ga", "Ga", "Ga", "Ga", "Ga", "Ga", "N", "N", "N", "N", "N", "N", "Ga", "Ga", "Ga", "Ga", "Ga", "Ga", "N", "N", "N", "N", "N", "N", "V", "Pt", "Pt", "V", "Pt", "Pt", "Pt", "Pt", "Pt", "Pt", "Pt", "Pt", "V", "V", "V", "V", "Pt", "Pt", "Pt", "Pt", "Pt", "Pt", "V", "V", "Pt", "Pt", "Pt", "Pt", "Pt", "Pt"], "cartesian_positions_angstrom": [[-0.052, 3.752, -15.426], [-0.057, 9.225, -15.364], [2.354, 5.045, -15.329], [-2.477, 7.845, -15.422], [-0.066, 0.935, -15.416], [-2.449, 5.087, -15.424], [2.364, 2.299, -15.401], [-0.065, 6.503, -15.418], [-1.68, 6.462, -13.33], [-4.018, 7.82, -13.132], [-1.704, 3.757, -13.121], [-1.66, 9.158, -13.113], [0.61, 5.148, -13.108], [3.067, 3.769, -13.048], [0.741, 7.862, -13.066], [0.735, 2.31, -12.997], [3.157, 5.508, -10.845], [-0.012, 10.997, -10.812], [-1.532, 8.323, -10.784], [0.056, 5.533, -10.758], [1.525, 2.726, -10.733], [1.579, 8.273, -10.731], [-1.58, 6.456, -10.138], [3.106, 3.617, -10.117], [1.567, 1.014, -10.038], [0.067, 3.597, -10.023], [1.631, 6.434, -10.015], [0.016, 9.22, -9.999], [-1.594, 6.444, -8.131], [1.604, 6.439, -8.086], [3.178, 3.67, -8.1], [0.005, 9.206, -8.076], [1.59, 0.928, -8.055], [0.004, 3.666, -8.049], [-0.006, 5.518, -7.482], [-1.6, 8.277, -7.477], [4.775, 2.769, -7.469], [3.192, 5.503, -7.468], [-3.178, 5.522, -7.469], [1.602, 2.761, -7.437], [1.601, 8.285, -5.508], [-1.593, 8.278, -5.506], [3.188, 5.518, -5.5], [-0.003, 5.526, -5.51], [-0.002, 0.0, -5.5], [1.598, 2.762, -5.482], [0.0, 9.202, -4.883], [-3.187, 9.2, -4.877], [1.593, 6.441, -4.882], [-1.592, 6.442, -4.876], [3.191, 3.681, -4.87], [-0.003, 3.683, -4.879], [0.0, 9.204, -2.917], [-3.188, 9.204, -2.917], [1.594, 6.443, -2.917], [-1.594, 6.443, -2.917], [3.188, 3.682, -2.917], [0.0, 3.682, -2.917], [1.594, 8.284, -2.277], [-1.594, 8.284, -2.277], [3.188, 5.522, -2.277], [0.0, 5.522, -2.277], [0.0, 0.0, -2.277], [1.594, 2.761, -2.277], [1.594, 8.284, -0.32], [-1.594, 8.284, -0.32], [3.188, 5.522, -0.32], [0.0, 5.522, -0.32], [0.0, 0.0, -0.32], [1.594, 2.761, -0.32], [0.0, 9.204, 0.32], [-3.188, 9.204, 0.32], [1.594, 6.443, 0.32], [-1.594, 6.443, 0.32], [3.188, 3.682, 0.32], [0.0, 3.682, 0.32], [0.0, 9.204, 2.277], [-3.188, 9.204, 2.277], [1.594, 6.443, 2.277], [-1.594, 6.443, 2.277], [3.188, 3.682, 2.277], [0.0, 3.682, 2.277], [1.594, 8.284, 2.917], [-1.594, 8.284, 2.917], [3.188, 5.522, 2.917], [0.0, 5.522, 2.917], [0.0, 0.0, 2.917], [1.594, 2.761, 2.917], [1.598, 8.286, 4.867], [-1.589, 8.28, 4.869], [3.187, 5.531, 4.866], [-0.002, 5.53, 4.863], [0.001, -0.002, 4.86], [1.592, 2.768, 4.862], [0.005, 9.203, 5.516], [-3.187, 9.205, 5.488], [1.588, 6.447, 5.519], [-1.594, 6.438, 5.529], [3.191, 3.686, 5.495], [-0.003, 3.694, 5.51], [-3.191, 9.204, 7.423], [3.193, 3.685, 7.434], [1.577, 6.451, 7.466], [-0.003, 3.713, 7.456], [0.013, 9.2, 7.465], [-1.592, 6.43, 7.485], [1.587, 2.76, 8.046], [-1.603, 8.287, 8.076], [3.18, 5.536, 8.072], [-4.777, 8.29, 8.08], [1.598, 8.27, 8.157], [0.008, 5.539, 8.181], [1.581, 2.79, 9.974], [-1.561, 2.757, 9.994], [-1.572, 8.268, 10.004], [-0.012, 11.038, 10.027], [-3.166, 5.519, 10.131], [0.003, 5.541, 10.178], [3.164, 3.68, 10.542], [-0.003, 9.2, 10.607], [0.013, 3.674, 10.624], [1.586, 0.944, 10.673], [-1.594, 6.482, 10.717], [1.663, 6.421, 10.882], [-2.8, 9.317, 12.49], [2.978, 3.616, 12.631], [-0.349, 9.439, 12.646], [2.258, 6.021, 12.65], [0.0, 3.262, 12.688], [-2.177, 6.874, 12.72], [-1.234, 5.008, 14.623], [1.098, 6.395, 14.717], [1.174, 0.881, 14.802], [3.508, 2.255, 14.887], [-3.605, 6.384, 14.87], [-1.158, 2.243, 14.876], [-1.157, 7.824, 14.823], [1.237, 3.694, 14.85], [-2.829, 5.086, 17.006], [-0.5, 0.916, 17.11], [1.91, 2.305, 17.056], [-0.484, 6.444, 16.972], [-2.841, 7.847, 17.102], [-0.46, 3.71, 17.056], [-0.449, 9.216, 17.092], [1.924, 5.09, 17.062], [0.343, 5.059, 19.314], [-2.061, 9.222, 19.302], [-4.448, 7.827, 19.328], [-2.052, 3.683, 19.301], [0.342, 7.818, 19.261], [2.735, 3.694, 19.294], [-2.052, 6.434, 19.272], [0.333, 2.313, 19.296]]}, "structure_relaxed_in_r2scan": {"lattice_angstrom": [[4.783, 2.761, 0.0], [-4.783, 8.284, 0.0], [1.197, -0.137, 36.881]], "species": ["Pt", "V", "V", "Pt", "Pt", "Pt", "Pt", "Pt", "V", "Pt", "Pt", "Pt", "Pt", "Pt", "Pt", "Pt", "Ga", "Ga", "Ga", "Ga", "V", "Ga", "N", "N", "N", "N", "N", "N", "Ga", "Ga", "Ga", "Ga", "Ga", "Ga", "N", "N", "N", "N", "N", "N", "Ga", "Ga", "Ga", "Ga", "Ga", "Ga", "N", "N", "N", "N", "N", "N", "Ga", "Ga", "Ga", "Ga", "Ga", "Ga", "N", "N", "N", "N", "N", "N", "Ga", "Ga", "Ga", "Ga", "Ga", "Ga", "N", "N", "N", "N", "N", "N", "Ga", "Ga", "Ga", "Ga", "Ga", "Ga", "N", "N", "N", "N", "N", "N", "Ga", "Ga", "Ga", "Ga", "Ga", "Ga", "N", "N", "N", "N", "N", "N", "Ga", "Ga", "Ga", "Ga", "Ga", "Ga", "N", "N", "N", "N", "N", "N", "Ga", "Ga", "Ga", "Ga", "Ga", "Ga", "N", "N", "N", "N", "N", "N", "V", "Pt", "Pt", "V", "Pt", "Pt", "Pt", "Pt", "Pt", "Pt", "Pt", "Pt", "V", "V", "V", "V", "Pt", "Pt", "Pt", "Pt", "Pt", "Pt", "V", "V", "Pt", "Pt", "Pt", "Pt", "Pt", "Pt"], "cartesian_positions_angstrom": [[-0.004, 3.825, -15.454], [-0.024, 9.284, -15.313], [2.444, 5.023, -15.27], [-2.445, 7.876, -15.416], [0.002, 1.007, -15.422], [-2.415, 5.136, -15.424], [2.394, 2.334, -15.417], [-0.024, 6.569, -15.405], [-1.612, 6.466, -13.381], [-3.96, 7.847, -13.136], [-1.618, 3.789, -13.147], [-1.6, 9.165, -13.136], [0.662, 5.19, -13.129], [3.116, 3.798, -13.128], [0.822, 7.894, -13.094], [0.806, 2.311, -12.944], [3.124, 5.508, -10.89], [-0.02, 10.978, -10.844], [-1.56, 8.323, -10.809], [0.045, 5.523, -10.785], [1.493, 2.7, -10.715], [1.552, 8.263, -10.745], [-1.597, 6.447, -10.146], [3.096, 3.613, -10.129], [1.553, 1.006, -10.018], [0.051, 3.593, -10.026], [1.611, 6.427, -10.012], [-0.005, 9.21, -9.997], [-1.603, 6.44, -8.153], [1.596, 6.436, -8.097], [3.173, 3.668, -8.125], [-0.005, 9.2, -8.086], [1.583, 0.925, -8.054], [-0.004, 3.664, -8.06], [-0.017, 5.515, -7.479], [-1.608, 8.27, -7.47], [4.766, 2.766, -7.464], [3.186, 5.499, -7.466], [-3.183, 5.521, -7.464], [1.596, 2.762, -7.433], [1.597, 8.282, -5.513], [-1.599, 8.274, -5.51], [3.184, 5.513, -5.506], [-0.01, 5.522, -5.515], [-0.009, -0.001, -5.504], [1.594, 2.761, -5.487], [-0.004, 9.201, -4.878], [-3.191, 9.199, -4.872], [1.59, 6.439, -4.879], [-1.596, 6.44, -4.87], [3.187, 3.68, -4.864], [-0.006, 3.682, -4.874], [0.0, 9.204, -2.917], [-3.188, 9.204, -2.917], [1.594, 6.443, -2.917], [-1.594, 6.443, -2.917], [3.188, 3.682, -2.917], [0.0, 3.682, -2.917], [1.594, 8.284, -2.277], [-1.594, 8.284, -2.277], [3.188, 5.522, -2.277], [0.0, 5.522, -2.277], [0.0, 0.0, -2.277], [1.594, 2.761, -2.277], [1.594, 8.284, -0.32], [-1.594, 8.284, -0.32], [3.188, 5.522, -0.32], [0.0, 5.522, -0.32], [0.0, 0.0, -0.32], [1.594, 2.761, -0.32], [0.0, 9.204, 0.32], [-3.188, 9.204, 0.32], [1.594, 6.443, 0.32], [-1.594, 6.443, 0.32], [3.188, 3.682, 0.32], [0.0, 3.682, 0.32], [0.0, 9.204, 2.277], [-3.188, 9.204, 2.277], [1.594, 6.443, 2.277], [-1.594, 6.443, 2.277], [3.188, 3.682, 2.277], [0.0, 3.682, 2.277], [1.594, 8.284, 2.917], [-1.594, 8.284, 2.917], [3.188, 5.522, 2.917], [0.0, 5.522, 2.917], [0.0, 0.0, 2.917], [1.594, 2.761, 2.917], [1.588, 8.294, 4.874], [-1.598, 8.286, 4.875], [3.182, 5.531, 4.871], [-0.01, 5.533, 4.867], [-0.008, 0.002, 4.865], [1.588, 2.77, 4.871], [-0.007, 9.213, 5.518], [-3.198, 9.209, 5.491], [1.584, 6.452, 5.499], [-1.601, 6.447, 5.522], [3.187, 3.689, 5.506], [-0.007, 3.696, 5.504], [-3.211, 9.208, 7.436], [3.189, 3.694, 7.458], [1.573, 6.463, 7.449], [-0.013, 3.718, 7.456], [-0.014, 9.219, 7.478], [-1.606, 6.447, 7.486], [1.578, 2.765, 8.045], [-1.627, 8.301, 8.082], [3.17, 5.549, 8.069], [-4.786, 8.301, 8.128], [1.573, 8.286, 8.116], [0.004, 5.55, 8.138], [1.567, 2.819, 9.974], [-1.581, 2.789, 10.012], [-1.626, 8.299, 10.031], [-0.031, 11.052, 10.114], [-3.22, 5.546, 10.088], [0.006, 5.566, 10.132], [3.146, 3.718, 10.571], [-0.051, 9.196, 10.646], [0.002, 3.71, 10.603], [1.57, 0.983, 10.77], [-1.624, 6.477, 10.614], [1.638, 6.475, 10.843], [-2.783, 9.736, 12.545], [2.906, 3.775, 12.658], [-0.491, 9.054, 12.716], [2.289, 6.568, 12.655], [-0.025, 3.426, 12.698], [-1.798, 6.331, 12.667], [-1.184, 4.968, 14.838], [1.11, 6.355, 14.696], [1.2, 0.799, 14.645], [3.536, 2.229, 14.853], [-3.547, 6.343, 14.795], [-1.163, 2.214, 14.873], [-1.263, 7.696, 14.841], [1.25, 3.635, 14.895], [-2.849, 5.033, 16.996], [-0.46, 0.917, 17.055], [1.925, 2.212, 17.026], [-0.409, 6.426, 17.02], [-2.831, 7.782, 17.038], [-0.418, 3.637, 17.062], [-0.41, 9.166, 17.033], [1.944, 5.014, 17.037], [0.405, 4.975, 19.304], [-2.02, 9.139, 19.275], [-4.395, 7.762, 19.285], [-2.032, 3.627, 19.247], [0.365, 7.767, 19.246], [2.795, 3.626, 19.24], [-2.021, 6.363, 19.23], [0.371, 2.248, 19.26]]}}, {"contact_face": "(001)", "contact_strains_percent": [1.0, -2.8], "area_angstrom2": 44.0, "formula": "Ga43N40Pt33V9", "electron_barrier_eV": 2.53, "hole_barrier_eV": 0.63, "interface_energy_J_per_m2": 1.27, "rough_electron_barrier_at_the_opposite_face_eV": 1.69, "k_mesh": [6, 4, 1], "largest_force_eV_per_angstrom": 0.032, "relaxation_settled": true, "thickest_mixed_layer_angstrom": 0.0, "contact_atoms": 42, "contact_atoms_over_3.6_angstrom_from_the_semiconductors": 29, "structure_from_the_learned_potential": {"lattice_angstrom": [[4.783, 2.761, 0.0], [-6.377, 5.523, 0.0], [-2.808, 1.541, 36.467]], "species": ["Pt", "Pt", "Pt", "V", "V", "V", "Pt", "Pt", "Pt", "Pt", "Pt", "Pt", "Ga", "Ga", "Ga", "Ga", "Ga", "N", "N", "N", "N", "N", "Ga", "Ga", "Ga", "Ga", "Ga", "N", "N", "N", "N", "N", "Ga", "Ga", "Ga", "Ga", "Ga", "N", "N", "N", "N", "N", "Ga", "Ga", "Ga", "Ga", "Ga", "N", "N", "N", "N", "N", "Ga", "Ga", "Ga", "Ga", "Ga", "N", "N", "N", "N", "N", "Ga", "Ga", "Ga", "Ga", "Ga", "N", "N", "N", "N", "N", "Ga", "Ga", "Ga", "Ga", "Ga", "N", "N", "N", "N", "N", "Ga", "Ga", "Ga", "Ga", "Ga", "N", "N", "N", "N", "N", "Ga", "Ga", "Ga", "Pt", "Pt", "Pt", "Pt", "Pt", "Pt", "V", "V", "Pt", "Pt", "V", "Pt", "Pt", "Pt", "Pt", "Pt", "Pt", "Pt", "V", "V", "V", "Pt", "Pt", "Pt", "Pt", "Pt", "Pt", "Pt", "Pt", "Pt"], "cartesian_positions_angstrom": [[0.188, 3.055, -15.038], [-3.542, 3.972, -15.036], [-2.431, 7.675, -15.032], [-1.095, 5.379, -15.02], [2.61, 4.45, -15.02], [-4.871, 6.267, -14.993], [-2.976, 5.832, -13.16], [2.09, 2.613, -13.153], [-1.725, 3.469, -13.134], [0.656, 4.867, -13.117], [-0.294, 1.238, -13.082], [-0.576, 7.217, -13.058], [-1.592, 8.272, -10.778], [0.013, 5.536, -10.73], [-1.578, 2.76, -10.711], [1.581, 2.761, -10.699], [-3.192, 5.507, -10.69], [3.193, 3.677, -10.067], [-1.59, 6.44, -10.061], [1.588, 0.912, -10.059], [0.003, 3.688, -10.046], [-3.181, 3.676, -10.04], [3.192, 3.677, -8.1], [-1.592, 6.441, -8.096], [1.59, 0.915, -8.098], [0.0, 3.681, -8.089], [-3.188, 3.676, -8.086], [1.596, 2.757, -7.466], [-3.189, 5.52, -7.465], [-1.596, 8.279, -7.464], [-1.593, 2.754, -7.462], [-0.002, 5.52, -7.459], [-3.188, 5.522, -5.508], [-1.593, 2.759, -5.506], [-0.0, 5.522, -5.504], [0.0, -0.001, -5.507], [1.596, 2.76, -5.509], [-4.783, 6.441, -4.874], [-3.188, 3.681, -4.873], [-1.595, 6.442, -4.872], [3.188, 3.679, -4.872], [0.001, 3.68, -4.873], [-4.783, 6.443, -2.917], [-3.188, 3.682, -2.917], [-1.594, 6.443, -2.917], [3.188, 3.682, -2.917], [0.0, 3.682, -2.917], [-3.188, 5.522, -2.277], [-1.594, 2.761, -2.277], [0.0, 5.522, -2.277], [0.0, 0.0, -2.277], [1.594, 2.761, -2.277], [-3.188, 5.522, -0.32], [-1.594, 2.761, -0.32], [0.0, 5.522, -0.32], [0.0, 0.0, -0.32], [1.594, 2.761, -0.32], [-4.783, 6.443, 0.32], [-3.188, 3.682, 0.32], [-1.594, 6.443, 0.32], [3.188, 3.682, 0.32], [0.0, 3.682, 0.32], [-4.783, 6.443, 2.277], [-3.188, 3.682, 2.277], [-1.594, 6.443, 2.277], [3.188, 3.682, 2.277], [0.0, 3.682, 2.277], [-3.188, 5.522, 2.917], [-1.594, 2.761, 2.917], [0.0, 5.522, 2.917], [0.0, 0.0, 2.917], [1.594, 2.761, 2.917], [-3.191, 5.538, 4.879], [-1.598, 2.754, 4.863], [-0.012, 5.525, 4.863], [0.012, 0.011, 4.896], [1.604, 2.757, 4.882], [-4.77, 6.453, 5.586], [-3.197, 3.691, 5.44], [-1.602, 6.455, 5.514], [3.193, 3.677, 5.521], [0.002, 3.674, 5.446], [-0.092, 3.707, 7.391], [-3.223, 3.598, 7.382], [3.182, 3.756, 7.491], [-1.542, 6.407, 7.482], [1.64, 0.948, 7.579], [0.013, 5.489, 8.035], [-1.627, 2.807, 8.043], [-1.594, 8.287, 8.112], [1.557, 2.842, 8.121], [-3.137, 5.453, 8.123], [-2.629, 4.722, 9.838], [1.206, 3.591, 9.858], [-6.347, 5.516, 9.988], [-0.737, 4.147, 11.511], [-3.13, 2.77, 11.512], [0.583, 1.844, 11.632], [-4.462, 5.062, 11.625], [2.975, 3.226, 11.643], [-2.07, 6.444, 11.636], [-0.199, 5.97, 13.496], [-1.282, 2.32, 13.498], [-2.589, 4.577, 13.517], [1.097, 3.714, 13.518], [2.442, 1.378, 13.537], [0.054, 0.002, 13.562], [-0.744, 4.144, 15.509], [2.971, 3.224, 15.505], [-4.458, 5.062, 15.506], [-3.135, 2.762, 15.51], [0.584, 1.846, 15.505], [-2.074, 6.439, 15.505], [-6.32, 5.526, 17.478], [-2.6, 4.602, 17.485], [1.112, 3.681, 17.486], [-0.215, 5.985, 17.483], [-1.276, 2.305, 17.483], [2.441, 1.384, 17.48], [-2.07, 6.442, 19.453], [-3.137, 2.763, 19.452], [0.584, 1.843, 19.463], [-4.466, 5.066, 19.456], [-0.743, 4.14, 19.463], [2.975, 3.222, 19.448]]}, "structure_relaxed_in_r2scan": {"lattice_angstrom": [[4.783, 2.761, 0.0], [-6.377, 5.523, 0.0], [-2.768, 1.558, 36.508]], "species": ["Pt", "Pt", "Pt", "V", "V", "V", "Pt", "Pt", "Pt", "Pt", "Pt", "Pt", "Ga", "Ga", "Ga", "Ga", "Ga", "N", "N", "N", "N", "N", "Ga", "Ga", "Ga", "Ga", "Ga", "N", "N", "N", "N", "N", "Ga", "Ga", "Ga", "Ga", "Ga", "N", "N", "N", "N", "N", "Ga", "Ga", "Ga", "Ga", "Ga", "N", "N", "N", "N", "N", "Ga", "Ga", "Ga", "Ga", "Ga", "N", "N", "N", "N", "N", "Ga", "Ga", "Ga", "Ga", "Ga", "N", "N", "N", "N", "N", "Ga", "Ga", "Ga", "Ga", "Ga", "N", "N", "N", "N", "N", "Ga", "Ga", "Ga", "Ga", "Ga", "N", "N", "N", "N", "N", "Ga", "Ga", "Ga", "Pt", "Pt", "Pt", "Pt", "Pt", "Pt", "V", "V", "Pt", "Pt", "V", "Pt", "Pt", "Pt", "Pt", "Pt", "Pt", "Pt", "V", "V", "V", "Pt", "Pt", "Pt", "Pt", "Pt", "Pt", "Pt", "Pt", "Pt"], "cartesian_positions_angstrom": [[0.15, 3.034, -15.054], [-3.591, 3.951, -15.055], [-2.461, 7.66, -15.052], [-1.15, 5.354, -15.036], [2.568, 4.432, -15.041], [-4.904, 6.252, -15.006], [-3.013, 5.815, -13.181], [2.053, 2.604, -13.175], [-1.765, 3.443, -13.168], [0.612, 4.854, -13.144], [-0.325, 1.221, -13.097], [-0.613, 7.21, -13.084], [-1.57, 8.29, -10.761], [0.026, 5.538, -10.738], [-1.57, 2.767, -10.723], [1.603, 2.765, -10.7], [-3.179, 5.52, -10.695], [3.208, 3.686, -10.057], [-1.576, 6.45, -10.06], [1.604, 0.922, -10.042], [0.016, 3.69, -10.047], [-3.171, 3.685, -10.041], [3.202, 3.683, -8.096], [-1.583, 6.449, -8.097], [1.6, 0.922, -8.091], [0.009, 3.687, -8.092], [-3.178, 3.682, -8.09], [1.604, 2.765, -7.462], [-3.177, 5.526, -7.462], [-1.586, 8.285, -7.457], [-1.584, 2.762, -7.461], [0.007, 5.526, -7.46], [-3.183, 5.524, -5.505], [-1.589, 2.762, -5.504], [0.004, 5.524, -5.503], [0.005, 0.001, -5.502], [1.6, 2.763, -5.505], [-4.778, 6.444, -4.874], [-3.184, 3.683, -4.874], [-1.59, 6.444, -4.873], [3.193, 3.683, -4.873], [0.004, 3.683, -4.874], [-4.783, 6.443, -2.917], [-3.188, 3.682, -2.917], [-1.594, 6.443, -2.917], [3.188, 3.682, -2.917], [0.0, 3.682, -2.917], [-3.188, 5.522, -2.277], [-1.594, 2.761, -2.277], [0.0, 5.522, -2.277], [0.0, 0.0, -2.277], [1.594, 2.761, -2.277], [-3.188, 5.522, -0.32], [-1.594, 2.761, -0.32], [0.0, 5.522, -0.32], [0.0, 0.0, -0.32], [1.594, 2.761, -0.32], [-4.783, 6.443, 0.32], [-3.188, 3.682, 0.32], [-1.594, 6.443, 0.32], [3.188, 3.682, 0.32], [0.0, 3.682, 0.32], [-4.783, 6.443, 2.277], [-3.188, 3.682, 2.277], [-1.594, 6.443, 2.277], [3.188, 3.682, 2.277], [0.0, 3.682, 2.277], [-3.188, 5.522, 2.917], [-1.594, 2.761, 2.917], [0.0, 5.522, 2.917], [0.0, 0.0, 2.917], [1.594, 2.761, 2.917], [-3.192, 5.539, 4.877], [-1.598, 2.754, 4.859], [-0.013, 5.526, 4.859], [0.01, 0.011, 4.895], [1.604, 2.757, 4.881], [-4.772, 6.453, 5.586], [-3.197, 3.69, 5.433], [-1.601, 6.456, 5.512], [3.193, 3.679, 5.521], [-0.0, 3.676, 5.441], [-0.091, 3.711, 7.386], [-3.221, 3.6, 7.373], [3.181, 3.762, 7.49], [-1.541, 6.408, 7.478], [1.639, 0.948, 7.571], [0.015, 5.493, 8.022], [-1.625, 2.813, 8.037], [-1.593, 8.29, 8.119], [1.558, 2.842, 8.118], [-3.138, 5.454, 8.118], [-2.658, 4.751, 9.839], [1.223, 3.536, 9.866], [-6.352, 5.513, 9.992], [-0.74, 4.141, 11.497], [-3.132, 2.762, 11.496], [0.584, 1.837, 11.654], [-4.464, 5.055, 11.641], [2.978, 3.222, 11.664], [-2.072, 6.438, 11.654], [-0.197, 5.969, 13.495], [-1.284, 2.315, 13.5], [-2.584, 4.565, 13.527], [1.09, 3.715, 13.53], [2.442, 1.375, 13.547], [0.059, -0.004, 13.58], [-0.747, 4.14, 15.536], [2.969, 3.223, 15.523], [-4.456, 5.058, 15.529], [-3.138, 2.759, 15.527], [0.581, 1.845, 15.52], [-2.069, 6.435, 15.521], [-6.319, 5.523, 17.483], [-2.597, 4.602, 17.498], [1.107, 3.676, 17.498], [-0.212, 5.982, 17.502], [-1.275, 2.302, 17.501], [2.441, 1.38, 17.495], [-2.073, 6.436, 19.467], [-3.135, 2.762, 19.464], [0.582, 1.842, 19.481], [-4.47, 5.065, 19.469], [-0.743, 4.138, 19.474], [2.975, 3.222, 19.45]]}}], "notes_on_the_results": {"notes": ["the search could add or remove atoms at the chemical potentials given, as if from a reservoir, and the interface energy includes what that gained; had the two crystals been their only source, with pure elements left over, the same cells would give 1.82 J/m², or less if those elements reacted in turn"]}, "run_times": ["structure search with the learned potential PET-MAD, 3 runs (125 to 177 atoms): 526 to 947 s each on 16 vCPUs (AMD EPYC, Intel Xeon).", "r²SCAN relaxation in our DFT code, 2 runs (125 to 154 atoms): 260 to 321 s each on 16 vCPUs (AMD EPYC, Intel Xeon).", "r²SCAN single point in our DFT code (154 atoms): 912 s on 16 vCPUs (AMD EPYC).", "r²SCAN single point in our DFT code (125 atoms): 407 s on 16 vCPUs (Intel Xeon)."]}